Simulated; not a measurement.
{"formula": "Ba2CeUS6", "space_group": "P2_1/c", "property": "electric field gradients and quadrupole couplings", "method": {"name": "r²SCAN+rVV10", "program": "dft", "known_error": "In our tests on 74 crystals, none a known magnet or with a U, 83 quadrupole couplings lay typically 10% from the measured ones, but small ones can be far off, and in four salts with nearly degenerate d orbitals Fe's Mössbauer splittings were mostly 1.6 to 3 times too large."}, "notes": ["The gradients are for atoms at rest. Vzz is the tensor's principal value of largest size. A coupling is the size of eQVzz/h, for the isotope's tabulated quadrupole moment Q (Stone, IAEA, INDC(NDS)-0833, 2021). A site's number counts its element's sites in the structure's order.", "Spin–orbit coupling is left out, which can move the gradients at and beside Ce and U. In our tests it moved some heavy elements' by next to nothing, and Bi's in Bi₂Se₃ by over half.", "The gradients are those of the magnetic state, whose order, uneven filling of the orbitals or slight distortion can give a site a gradient or an asymmetry that the structure's symmetry forbids. Where it makes a site's atoms differ, the largest is given. An NQR line leaves out the hyperfine field of that order, which would split it.", "The remaining notes are on the crystal's structure and ground state.", "r²SCAN leaves the 4f electron of trivalent Ce at the Fermi level, which can make an insulator a metal. A partly filled 4f shell has several states in r²SCAN, and a calculation can end in one that is up to 0.1 eV per atom above the lowest.", "A partly filled 5f shell has several states in r²SCAN, and a calculation can end in one that is up to 0.1 eV per atom above the lowest, with another gap and another ranking of the magnetic orders.", "The ground state's moments on uranium are the spins alone, without the orbital moments that spin–orbit coupling brings. The real moments on uranium, and their order, may be quite different, or they may vanish.", "r²SCAN puts the filled 5f levels of uranium too high and the empty ones too low, so the real gap may be much wider than r²SCAN's.", "r²SCAN+rVV10 can choose the wrong magnetic order, or give one to a crystal that really has none."], "caution": "Some of these results are doubtful; see the notes after them.", "structure": {"cell": {"a": 7.224, "b": 7.544, "c": 12.651, "beta": 124.68}, "sites": [["Ba", "4e", 0.2685, 0.0656, 0.7499], ["Ce", "2a", 0, 0, 0], ["U", "2d", 0.5, 0, 0.5], ["S", "4e", 0.1648, 0.0249, 0.2591], ["S", "4e", 0.2548, 0.6915, 0.0479], ["S", "4e", 0.3623, 0.2094, 0.0507]], "relaxed_in": "r²SCAN+rVV10", "starting_structure": "a calculated one from the Alexandria database"}, "values": {"sites": {"Ba": {"Vzz_1e21_V_per_m2": -4.75, "asymmetry": 0.05, "isotope": "137Ba", "quadrupole_coupling_size_MHz": 27.1, "highest_NQR_line_MHz": 13.6}, "Ce": {"Vzz_1e21_V_per_m2": null}, "U": {"Vzz_1e21_V_per_m2": null}, "S1": {"Vzz_1e21_V_per_m2": -0.62, "asymmetry": 0.66, "Vzz_axis": "at 48° to its shortest bond (to U)", "isotope": "33S", "quadrupole_coupling_size_MHz": 1.03, "highest_NQR_line_MHz": 0.553}, "S2": {"Vzz_1e21_V_per_m2": 1.48, "asymmetry": 0.31, "Vzz_axis": "at 86° to its shortest bond (to U)", "isotope": "33S", "quadrupole_coupling_size_MHz": 2.48, "highest_NQR_line_MHz": 1.26}, "S3": {"Vzz_1e21_V_per_m2": -1.55, "asymmetry": 0.92, "Vzz_axis": "at 71° to its shortest bond (to U)", "isotope": "33S", "quadrupole_coupling_size_MHz": 2.6, "highest_NQR_line_MHz": 1.47}}}, "ground_state": {"method": "r²SCAN+rVV10", "program": "dft", "energy_above_hull_meV_per_atom": 0, "magnetic_order": "antiferromagnetic", "kind_of_order_is_decided_in_this_method": false}, "notes_on_the_results": {"notes": ["In 10²¹ V/m², Vzz comes out as −2.23 (asymmetry 0.34) at Ce and −3.38 (asymmetry 0.71) at U. That isn't given as a value, since the f shell may be partly filled, and this calculation can't be relied on for which of its orbitals are filled.", "Where the asymmetry is near 1, Vzz's sign and axis say little.", "The remaining notes are on the crystal's structure and ground state.", "The magnetic order is undecided, since the lowest states are too close to rank with confidence."]}, "run_times": {"this_property": ["r²SCAN+rVV10 single point with electric field gradients, with its SCF unconverged, 2 runs (20 atoms, spin-polarised): 9.8 min (168 k-points) and 27 min (350 k-points) on 16 vCPUs (Intel Xeon).", "r²SCAN+rVV10 single point with electric field gradients, 2 runs (20 atoms, spin-polarised): 14 min (168 k-points) and 23 min (350 k-points) on 32 vCPUs (Intel Xeon).", "r²SCAN+rVV10 single point, with its SCF unconverged (20 atoms, 168 k-points, spin-polarised): 12 min on 16 vCPUs (Intel Xeon).", "r²SCAN+rVV10 single point (20 atoms, 168 k-points, spin-polarised): 15 min on 32 vCPUs (AMD EPYC).", "Together these used 41 vCPU-hours."]}}